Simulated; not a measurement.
{"formula": "P3TeO9", "space_group": "Cc", "property": "magnetic ground state among collinear orders", "method": {"name": "r²SCAN", "program": "dft", "known_error": "On insulators without a U in our tests, it told rightly whether a magnet has a net moment or is an antiferromagnet in 124 of 135, missed measured ordered moments by 0.4 μB on average, and gave an order to 9 of 22 that really have none. Its competing phases and elements may have used one too. Put on one zero, their energies agreed within 0.13 meV per atom in nine of ten, but about one magnetic run in fifty ended in another state."}, "notes": ["The moments are spins alone, and a site's is that within a sphere whose radius is about 0.4 of its atom's shortest bond.", "A label such as O3 counts that element's sites, in the structure's order.", "The values with spin–orbit coupling rest on a further run, with no atom moved and the spins started along c. All the others leave it out."], "caution": "Some of these results are doubtful; see the notes after them.", "structure": {"cell": {"a": 13.209, "b": 7.238, "c": 9.783, "beta": 129.43}, "sites": [["P", "4a", 0, 0.0518, 0], ["P", "4a", 0.0911, 0.378, 0.9348], ["P", "4a", 0.215, 0.1208, 0.843], ["Te", "4a", 0.3636, 0.2386, 0.6698], ["O", "4a", 0.0844, 0.1053, 0.6413], ["O", "4a", 0.1018, 0.2086, 0.0566], ["O", "4a", 0.1516, 0.457, 0.5488], ["O", "4a", 0.1936, 0.3016, 0.9082], ["O", "4a", 0.2224, 0.0478, 0.4373], ["O", "4a", 0.3299, 0.1529, 0.8472], ["O", "4a", 0.3933, 0.384, 0.5025], ["O", "4a", 0.4506, 0.4743, 0.8238], ["O", "4a", 0.4564, 0.1198, 0.2629]], "relaxed_in": "r²SCAN", "starting_structure": "a calculated one from the Alexandria database"}, "values": {"magnetic_order": "ferromagnetic", "kind_of_order_is_decided_in_this_method": false, "net_moment_μB_per_formula_unit": 1.0, "magnetisation_T": 0.065, "site_moments_μB": {"Te": 0.19, "O3": 0.06, "O9": 0.04}, "with_spin_orbit": {"sizes_of_spin_moments_μB": {"Te": 0.19}, "net_spin_moment_μB_per_formula_unit": 0.99}, "without_it_on_the_same_k_points": {"sizes_of_spin_moments_μB": {"Te": 0.19}, "net_spin_moment_μB_per_formula_unit": 1.0}, "list_of_orders": [{"order": "parallel spins", "energy_meV_per_magnetic_atom": 0}, {"order": "spins opposed in none of the Te–Te pairs at 5.15 Å, half at 5.99 Å and all at 7.24 Å", "energy_meV_per_magnetic_atom": 0.2}, {"order": "spins opposed in none of the Te–Te pairs at 5.15 Å, all at 5.99 Å and none at 7.24 Å", "energy_meV_per_magnetic_atom": 0.6}, {"order": "spins opposed in half of the Te–Te pairs at 5.15 Å, all at 5.99 Å and all at 7.24 Å", "energy_meV_per_magnetic_atom": 1.0}, {"order": "spins opposed in all of the Te–Te pairs at 5.15 Å, none at 5.99 Å and none at 7.24 Å", "energy_meV_per_magnetic_atom": 1.4}]}, "ground_state": {"method": "r²SCAN", "program": "dft", "energy_above_hull_meV_per_atom": 69}, "notes_on_the_results": {"notes": ["By their coarse meshes of k-points, the list's energies can be several meV off.", "The magnetic order is undecided, since the lowest states are too close to rank with confidence. One of them has opposed spins and no net moment, and the values are for another.", "This is the lowest state found from 16 collinear starts. The list's distances and energies, per Te, are from rougher runs with fewer k-points, on the structure relaxed from parallel spins. With the full k-points, and relaxed only where that promised a gain, the best other state lies 0.2 meV per Te higher. Most of the moment lies outside the spheres of the atoms that count as magnetic, so these energies aren't couplings between those atoms' spins. The list leaves out further states, from +1.0 up.", "Where a spin is spread over several atoms, as here, the gap in r²SCAN was typically about half of HSE06's in our tests."]}}